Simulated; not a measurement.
{"formula": "Ba2P3", "space_group": "P2_1/c", "property": "relaxed structure and formation energy", "method": {"name": "r²SCAN+rVV10", "program": "dft"}, "notes": ["A learned potential took the relaxation's first steps, and DFT finished it. No distortion of lower symmetry was looked for, except any that an order of spins or orbitals brings, so the crystal may be unstable against one.", "The hull is built from a list of measured and predicted phases of these elements, in the same method. Most of those were relaxed by a learned potential and then loosely by DFT, which in a few left the potential's cell as it was.", "A label such as Ba1 counts that element's sites, in the structure's order.", "The formation energy is relative to bcc Ba and black P (measured enthalpies usually start from red P or else from white P, which lies higher).", "Our list of phases has no other structure of this formula, so none was compared."], "caution": "Some of these results are doubtful; see the notes after them.", "structure": {"cell": {"a": 6.425, "b": 12.134, "c": 14.439, "beta": 90.89}, "sites": [["Ba", "4e", 0.0598, 0.0196, 0.2654], ["Ba", "4e", 0.2439, 0.6239, 0.5185], ["Ba", "4e", 0.2553, 0.1258, 0.487], ["Ba", "4e", 0.4373, 0.7295, 0.2736], ["P", "4e", 0.0405, 0.2425, 0.6615], ["P", "4e", 0.1237, 0.2027, 0.8088], ["P", "4e", 0.2285, 0.1373, 0.0794], ["P", "4e", 0.2639, 0.6087, 0.0891], ["P", "4e", 0.3715, 0.0561, 0.8169], ["P", "4e", 0.4568, 0.0094, 0.6727]], "relaxed_in": "r²SCAN+rVV10", "before_relaxation": {"source": "a guess, made by putting other elements into another crystal's structure, and relaxing or resizing it with learned potentials", "space_group": "P2_1/c", "cell": {"a": 6.458, "b": 12.187, "c": 14.657, "beta": 90.83}, "sites": [["Ba", "4e", 0.0616, 0.0218, 0.2658], ["Ba", "4e", 0.2453, 0.625, 0.5204], ["Ba", "4e", 0.2542, 0.1257, 0.4862], ["Ba", "4e", 0.4358, 0.7241, 0.2747], ["P", "4e", 0.0413, 0.2432, 0.6602], ["P", "4e", 0.1248, 0.2033, 0.8042], ["P", "4e", 0.2287, 0.1365, 0.0788], ["P", "4e", 0.2633, 0.6081, 0.0888], ["P", "4e", 0.3729, 0.0586, 0.8118], ["P", "4e", 0.4551, 0.0117, 0.67]]}}, "values": {"formation_energy_eV_per_atom": -1.101, "energy_above_hull_meV_per_atom": 34, "cohesive_energy_eV_per_atom": 4.12, "band_gap_eV": 1.09, "gap_is_direct": false, "least_direct_gap_eV": 1.1, "density_g_per_cm3": 4.34, "volume_Å3_per_atom": 28.14, "magnetic_order": "none", "dimensions_of_bonding": 3, "is_polar": false, "nearest_neighbours_Å": {"P–P": 2.23, "Ba–P": 3.13}, "neighbours": {"Ba1 and Ba4": "9 P at 3.13 to 3.55 Å [1 more P at 3.87 to 3.97 Å]", "Ba2": "8 P at 3.29 to 3.74 Å", "Ba3": "8 P at 3.17 to 3.50 Å", "P1 and P6": "2 P at 2.23 to 2.24 Å (121 to 122° apart) and 6 Ba at 3.22 to 3.55 Å", "P2 and P5": "2 P at 2.23 to 2.39 Å (108 to 111° apart) and 5 Ba at 3.13 to 3.74 Å", "P3 and P4": "1 P at 2.24 Å and 6 Ba at 3.17 to 3.70 Å"}, "shortest_distances_of_other_pairs_Å": {"Ba–Ba": 3.65}, "lowest_mixture_of_other_formulas": [{"formula": "Ba3P4", "space_group": "Fdd2", "share_of_atoms": 0.7, "formation_energy_eV_per_atom": -1.186, "structure_is_from": "the Materials Project"}, {"formula": "BaP2", "space_group": "P2_1/c", "share_of_atoms": 0.3, "formation_energy_eV_per_atom": -1.016, "structure_is_from": "the Materials Project"}], "energy_above_that_mixture_meV_per_atom": 34}, "notes_on_the_results": {"notes": ["Its formula gives only the ratio of its atoms. Judged by their distances, some form P6 groups.", "Through their 9 P, Ba1 and Ba4 each share faces with 6 Ba, edges with 7 Ba, and corners with 7 Ba. Through its 8 P, Ba2 shares faces with 4 Ba, edges with 7 Ba, and corners with 9 Ba. Through its 8 P, Ba3 shares faces with 6 Ba, edges with 5 Ba, and corners with 9 Ba.", "The relaxed crystal is itself among the listed phases, one built by analogy with a form of Ba₂Sb₃.", "No moments survive from a start with parallel spins.", "The band gap is indirect, from Γ to a point near k = (0.2, 0, −0.5). At their nearest, the two edges' k-points lie 0.29 Å⁻¹ apart. The least direct gap lies at Γ. Here k is in the reciprocal axes of the conventional cell.", "At its size, the gap in r²SCAN+rVV10 is typically 20 to 40% too narrow, by our tests, and can be under half the real one."], "on_the_method": {"known_error": "On compounds with a large volume per atom in our tests, it missed measured formation enthalpies by 0.06 eV per atom and volumes by 1.7% on average. Its competing phases and elements may have used any of our builds. Put on one zero, their energies agreed within 0.13 meV per atom in nine of ten, but about one magnetic run in fifty ended in another state."}}, "run_times": {"relaxation_and_ground_state": ["The learned potential PET-MAD, first guess at the structure, which DFT may not use (40 atoms): 17 s on 4 vCPUs (AMD EPYC).", "r²SCAN+rVV10 single point, 2 runs (40 atoms): 15 s (8 k-points, spin-polarised) and 20 s (40 k-points) on 16 vCPUs (AMD EPYC).", "r²SCAN+rVV10 relaxation (40 atoms, 8 k-points, 6 steps): 21 s on 16 vCPUs (AMD EPYC).", "r²SCAN+rVV10 single point with band energies, 2 runs (40 atoms, 8 k-points): 22 s (bands at 16 k-points) and 37 s (bands at 46 k-points) on 16 vCPUs (AMD EPYC).", "Together these used 32 vCPU-minutes."]}}